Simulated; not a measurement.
{"formula": "Dy2B4O9", "space_group": "P-1", "property": "electronic permittivity and Born charges", "method": {"name": "HSE06 perturbation theory, with the ions held, on the structure from r²SCAN", "program": "our DFT code", "known_error": "In our tests of HSE06 on 19 crystals without moments, the electronic permittivity was typically 2% from the measured one, and at worst 35% too low, but no tested crystal had 4f in the core."}, "notes": ["The indices and the reflectance, at normal incidence, hold well below the gap and above the vibrations, and the polarisability is by Clausius and Mossotti's relation. A single permittivity is a mean over directions, and the single index and the reflectance follow from the mean electronic permittivity. The principal indices are listed lowest first, and the birefringence is their spread.", "Tensors have x along a and y in the plane of a and b, and a Born tensor is that of the atom at its site's listed position, with a row for each direction of the field. An element's sites are numbered in the structure's order.", "The structure's stability wasn't tested in HSE06.", "The remaining notes are on the crystal's structure and ground state.", "The measured crystal that matches it was made under high pressure, and may be only metastable at normal pressure.", "Dy is calculated as trivalent, with its 4f electrons held in the core, so their moment and levels are left out. Its PAW file is pslibrary's, regenerated with an added f projector that was set by agreement with VASP.", "The gap in r²SCAN is usually too narrow, but the 4f levels that are left out, above all Pr's and Tb's, can really lie inside a wide gap, and make the real one narrower still."], "values": {"electronic_permittivity": 3.29, "refractive_index": 1.81, "principal_refractive_indices": [1.791, 1.822, 1.831], "birefringence": 0.04, "reflectance_below_the_gap": 0.084, "electronic_polarisability_Å3_per_formula_unit": 14.2, "electronic_permittivity_tensor": [[3.31, -0.02, -0.03], [-0.02, 3.27, -0.06], [-0.03, -0.06, 3.31]], "born_charges_e": [{"site": "Dy1", "mean": 3.8, "tensor": [[3.52, 0, -0.01], [0.01, 3.92, -0.02], [-0.07, 0.02, 3.96]]}, {"site": "Dy2", "mean": 3.89, "tensor": [[4.17, -0.08, 0.12], [-0.08, 3.77, -0.08], [0.13, -0.11, 3.74]]}, {"site": "B1", "mean": 2.38, "tensor": [[2.42, 0.09, -0.29], [0.02, 2.24, 0.09], [-0.18, 0.01, 2.48]]}, {"site": "B2", "mean": 2.46, "tensor": [[2.42, 0.05, -0.17], [-0.16, 2.56, -0.1], [-0.04, -0.19, 2.39]]}, {"site": "B3", "mean": 2.51, "tensor": [[2.2, 0, 0.16], [0.06, 2.47, -0.19], [0.06, -0.11, 2.84]]}, {"site": "B4", "mean": 2.38, "tensor": [[2.96, -0.32, -0.55], [-0.1, 2.13, -0.73], [-0.4, -0.7, 2.06]]}, {"site": "O1", "mean": -1.92, "tensor": [[-2.19, -0.06, 0.41], [0, -1.65, -0.12], [0.36, -0.16, -1.92]]}, {"site": "O2", "mean": -1.88, "tensor": [[-1.71, 0.27, 0], [0.35, -1.96, -0.61], [0.02, -0.52, -1.98]]}, {"site": "O3", "mean": -2.08, "tensor": [[-2.19, -0.07, 0.23], [-0.1, -1.99, -0.05], [0.17, -0.09, -2.07]]}, {"site": "O4", "mean": -1.89, "tensor": [[-1.74, -0.06, 0.13], [-0.03, -1.59, 0.27], [0.02, 0.26, -2.36]]}, {"site": "O5", "mean": -1.82, "tensor": [[-1.31, 0.29, -0.3], [0.36, -2.14, 0.14], [-0.3, 0.13, -2.01]]}, {"site": "O6", "mean": -2.09, "tensor": [[-2.2, -0.33, 0.13], [-0.36, -1.99, 0.26], [0.2, 0.31, -2.07]]}, {"site": "O7", "mean": -1.87, "tensor": [[-2.58, -0.31, 0.42], [-0.41, -1.62, 0.19], [0.26, 0.18, -1.41]]}, {"site": "O8", "mean": -1.9, "tensor": [[-2.0, 0.66, -0.37], [0.52, -1.96, 0.49], [-0.33, 0.51, -1.73]]}, {"site": "O9", "mean": -1.96, "tensor": [[-1.78, -0.11, 0.08], [-0.09, -2.18, 0.47], [0.11, 0.45, -1.93]]}]}, "structure": {"cell": {"a": 6.132, "b": 6.394, "c": 7.46, "alpha": 102.54, "beta": 97.26, "gamma": 102.51}, "sites": [["Dy", "2i", 0.0489, 0.0912, 0.2862], ["Dy", "2i", 0.387, 0.6764, 0.3586], ["B", "2i", 0.1251, 0.3562, 0.6506], ["B", "2i", 0.1611, 0.6819, 0.9264], ["B", "2i", 0.2318, 0.334, 0.9808], ["B", "2i", 0.4957, 0.1464, 0.1909], ["O", "2i", 0.0046, 0.79, 0.0205], ["O", "2i", 0.0373, 0.5368, 0.7479], ["O", "2i", 0.0805, 0.8183, 0.4458], ["O", "2i", 0.2635, 0.2628, 0.7887], ["O", "2i", 0.275, 0.5722, 0.0402], ["O", "2i", 0.2798, 0.4066, 0.5235], ["O", "2i", 0.3114, 0.8688, 0.8782], ["O", "2i", 0.3623, 0.2838, 0.1439], ["O", "2i", 0.4315, 0.045, 0.3254]], "relaxed_in": "r²SCAN", "starting_structure": "a measured one from the Crystallography Open Database"}, "ground_state": {"method": "r²SCAN", "program": "our DFT code", "energy_above_hull_meV_per_atom": 17, "magnetic_order_without_4f_moments": "none"}, "run_times": {"this_property": ["Our DFT code, HSE06 single point (30 atoms, 12 k-points): 62 s on 16 vCPUs (Intel Xeon).", "Our DFT code, HSE06 DFPT permittivity and Born charges with their ground state (30 atoms, 12 k-points): 6.0 min on 16 vCPUs (AMD EPYC).", "Together these used 1.9 vCPU-hours."]}}